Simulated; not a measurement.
{"formula": "Ti2InC", "space_group": "P6_3/mmc", "property": "the elastic constants, and the bulk, shear and Young's moduli", "method": {"name": "small strains, starting from the crystal as relaxed in r²SCAN+D3", "program": "our DFT code", "run_in": "r²SCAN+D3", "as_run": ["Our DFT code strained the relaxed crystal, in r²SCAN+D3."], "in_general": "The cell is strained slightly along each independent direction, its atoms are relaxed, and the elastic constants are read from the stresses, in the ground state's own method and magnetic order. The moduli are Hill's means for a dense polycrystal at 0 K. They say how a perfect crystal gives at first, and nothing of when it yields or breaks. Our DFT code, VASP or ABINIT gives the forces and stresses, and our own scripts fit the constants to them. Outside our DFT code they also relax the atoms, and they correct VASP's stress for its cutoff."}, "notes": ["Our DFT code strained the relaxed crystal, in r²SCAN+D3."], "values": {"bulk_modulus_in_GPa": 145, "shear_modulus_in_GPa": 111, "Young's_modulus_in_GPa": 265}, "structure": {"cell": {"a": 3.115, "c": 14.05}, "sites": [["Ti", "4f", "1/3", "2/3", 0.579], ["In", "2c", "1/3", "2/3", 0.25], ["C", "2a", 0, 0, 0]], "relaxed_in": "r²SCAN+D3", "starting_structure": "a calculated one from the Materials Project"}, "notes_on_the_results": {"notes": ["Elastic constants in GPa (atoms relaxed under strains of about 2%, x along a and y in the plane of a and b): C₁₁ = 316, C₁₂ = 73.1, C₁₃ = 61.3, C₃₃ = 280, C₄₄ = 98.7.", "A polycrystal, by Hill's mean: bulk modulus 145 GPa, shear modulus 111 GPa, Young's modulus 265 GPa, Poisson's ratio 0.19."]}, "run_times": {"this_calculation": ["Our DFT code, r²SCAN+D3 relaxation in a fixed cell for the elastic constants, 4 runs (8 atoms, 2,420 k-points): from 12 s (3 steps) to 77 s (5 steps) on 16 vCPUs (AMD EPYC), summing to 3.0 min."]}}